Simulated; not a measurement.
{"material": "amorphous Hf₇₇Ti₁₃Si₁₀ oxide", "nominal_atomic_percent": {"Hf": 25.67, "O": 66.67, "Si": 3.33, "Ti": 4.33}, "how_its_cells_were_made": "The learned potential PET-MAD-S 1.6 cooled 6 melts of about 100 atoms (starting temperature 4200 to 4500 K) at 93 to 98 K/ps, with its pressure corrected to DFT's, to 45% of their starting temperature, and then to 300 K in a few ps. VASP, in r²SCAN+rVV10 without spin, then relaxed each glass's atoms and volume at 0 K. Springs kept the hot anions from pairing. So fast a quench leaves more disorder than a real glass has, and the composition may really crystallise or unmix.", "cell": "Number 6 of 6. One cell's values scatter about the glass's.", "atoms_in_the_cell": {"Hf": 26, "O": 68, "Si": 3, "Ti": 5}, "structure": {"method": "A learned potential's quench, last relaxed in r²SCAN+rVV10 by our DFT code.", "cubic_cell_side_angstrom": 10.724, "positions_angstrom": {"Hf": [[1.7, 8.62, 3.08], [5.63, 1.41, 0.02], [5.27, 6.66, 3.34], [10.34, 2.97, 2.42], [2.06, 5.39, 3.26], [4.13, 8.79, 0.8], [4.17, 9.67, 5.36], [1.97, 8.26, 8.39], [10.44, 2.93, 5.52], [2.57, 1.49, 3.92], [1.84, 0.74, 0.69], [4.06, 10.63, 8.53], [6.86, 3.38, 2.35], [3.81, 6.52, 6.27], [10.55, 7.75, 5.56], [6.02, 6.95, 8.84], [7.02, 9.98, 7.62], [0.28, 3.51, 9.78], [6.17, 1.67, 5.17], [3.29, 5.63, 10.04], [7.31, 4.95, 5.97], [8.95, 0.93, 10.4], [8.99, 8.49, 9.73], [8.1, 6.0, 1.15], [0.19, 0.17, 7.99], [9.42, 10.55, 4.93]], "O": [[2.12, 4.28, 9.06], [8.73, 3.61, 5.97], [7.44, 1.65, 0.86], [8.59, 9.82, 0.37], [4.85, 7.84, 5.03], [3.55, 4.43, 6.84], [0.29, 0.47, 10.11], [5.51, 10.26, 1.08], [3.68, 0.9, 10.26], [9.82, 7.07, 0.27], [7.76, 8.16, 8.13], [0.12, 8.87, 8.97], [0.7, 4.37, 6.65], [6.44, 8.2, 2.55], [8.94, 2.69, 9.07], [5.66, 6.09, 6.9], [6.64, 1.48, 3.19], [6.3, 2.81, 9.27], [7.84, 4.41, 10.72], [9.01, 6.92, 2.8], [1.79, 2.27, 5.68], [7.63, 0.34, 5.92], [0.01, 9.17, 3.9], [10.15, 1.15, 6.35], [5.35, 8.77, 8.2], [8.83, 10.56, 8.58], [9.4, 6.11, 6.31], [2.21, 9.56, 1.35], [3.83, 2.19, 7.98], [2.16, 10.42, 7.85], [8.65, 8.55, 5.33], [1.09, 6.88, 2.05], [0.88, 2.2, 8.29], [5.01, 4.99, 9.26], [7.0, 6.45, 4.53], [4.72, 7.16, 10.6], [5.72, 10.12, 4.16], [1.95, 2.79, 0.43], [1.64, 6.9, 10.22], [7.38, 7.16, 10.41], [10.7, 9.5, 6.43], [10.06, 2.39, 0.57], [1.52, 7.02, 4.52], [3.38, 6.73, 8.31], [2.97, 8.43, 6.54], [3.49, 1.34, 2.05], [9.65, 1.79, 3.92], [8.29, 9.94, 3.23], [7.44, 4.91, 8.14], [2.83, 3.44, 3.26], [6.15, 0.26, 9.18], [10.2, 5.13, 8.84], [0.98, 1.26, 2.48], [0.81, 6.89, 7.23], [3.78, 5.62, 4.32], [6.34, 5.43, 2.08], [0.3, 4.82, 0.77], [3.09, 5.11, 1.38], [4.26, 1.39, 4.88], [2.62, 10.11, 4.16], [5.18, 3.15, 1.08], [3.25, 9.15, 9.73], [6.14, 3.17, 6.61], [5.2, 0.05, 6.75], [0.47, 4.19, 3.81], [3.68, 7.78, 2.52], [8.69, 4.1, 2.39], [6.51, 3.69, 4.31]], "Si": [[7.68, 3.74, 9.25], [10.56, 5.56, 7.35], [0.54, 6.42, 0.6]], "Ti": [[5.01, 3.65, 7.91], [6.63, 10.36, 2.66], [7.93, 7.94, 3.72], [3.38, 3.18, 1.54], [2.28, 3.14, 7.34]]}}, "density": {"method": "The volume that VASP's r²SCAN+rVV10 gave after the learned potential's quench.", "known_error": "It was 4% from the measured density (root mean square) in 45 oxide glasses and dense films.", "g_per_cm3": 8.15}, "thermal_conductivity": {"method": "Calculated by the harmonic theory of Allen and Feldman, in r²SCAN+rVV10 without spin, by our plane-wave PAW DFT code. That relaxed the cell's atoms again at its volume, to 0.003 eV/Å, and found its force constants by perturbation theory, at 500 eV and Γ. They were interpolated to 4×4×4 wavevectors, with the long-ranged forces of the Born charges. A mode's diffusivity sums its couplings to the others by the heat flux, and we gave that sum's delta function a Gaussian's standard deviation of 1.2 meV, which is four spacings of the lower half of the modes. The modes have Bose–Einstein statistics, and the structure is frozen at every temperature. Anharmonicity, the long free paths of sound waves, any electrons' heat and a film's interfaces are left out.", "known_error": "It usually reads low, and it failed its check on films. For about 55 bulk oxide glasses at room temperature, it gave a median 0.8 of the measured value, and 0.65 to 1.1 for eight in ten. About a quarter of those were measured as diffusivities, which we multiplied by our own heat capacities. For 19 oxide and nitride films the median was 0.8 too, but that range was 0.5 to 1.6, and it predicted the changes between one laboratory's films no better than assuming none. In–Zn and In–Ga–Zn oxides read 0.45 to 0.75, and no oxide of Hf or Zr could be checked. Other temperatures are nearly unchecked, and the cold values can be much lower still, as Si₃N₄'s was at 100 K.", "at_300_k_w_per_m_k": 0.828, "along_x_y_and_z_at_300_k_w_per_m_k": [0.838, 0.824, 0.822], "by_temperature_w_per_m_k": {"100 K": 0.401, "150 K": 0.558, "200 K": 0.678, "250 K": 0.765, "300 K": 0.828, "400 K": 0.907, "500 K": 0.952, "600 K": 0.979}}, "dielectric_response": {"method": "Perturbation theory in r²SCAN+rVV10 by our DFT code, on a shifted 2×2×2 mesh, with the ions' part from the harmonic modes at Γ. One soft mode can dominate that part in a cell.", "known_error": "These weren't themselves checked against measurements. In 356 oxide cells both constants were a median 2% above those of a method in VASP, whose static constant erred by about 25% against measured oxides. That one was 1.6 to 1.8 times too high for five of nine films with much La or Zr, and only 0.4 to 0.6 of the four highest measured constants, those of Nb₂O₅, SrTa₂O₆, LaLuO₃ and a bismuth borate.", "electronic_dielectric_constant": 4.37, "static_dielectric_constant": 19.9, "mean_born_charges_e": {"Hf": 5.1, "O": -2.45, "Si": 3.68, "Ti": 4.58}}, "run_times": ["r²SCAN+rVV10 relaxation, perturbation theory with a field and Allen–Feldman sums in our DFT code (102 atoms): 783 s on 16 vCPUs (AMD EPYC)."]}